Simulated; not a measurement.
{"material": "amorphous Al₀.₉B₀.₁O₁.₅ on 4H-SiC", "family": "amorphous insulators on GaN and silicon carbide", "design": {"channel": "4H-SiC", "host": "Al", "guest": "B", "share": 0.1, "nitrogen": 0}, "what": "one cell of amorphous Al₀.₉B₀.₁O₁.₅", "formula": "Al45B5O75", "method": "Quenched from the melt with the learned potential PET-MAD, which also gave the vibrations, and relaxed with its cell in r²SCAN (our DFT code). The gap with vibrations is from one snapshot, so its difference from the gap at rest is noisy. A gap is at Γ. It passes over one filled level for every 20 anions, and up to as many empty ones that are spread over fewer than ten atoms. Our DFT code is version 0.2.0, and VASP is version 6.6.1, in our patched build r10. PET-MAD gives forces in two ways, as the gradient of its energy and by a quicker direct prediction, which needn't agree with it. This cell was quenched with the gradient, and the glasses in the method's own check against measurements with the direct forces. The optical permittivity is from r²SCAN in VASP.", "check_against_measurements": {"summary": "Barriers for holes were compared with 18 photoemission values from three groups, mostly of simple oxides on GaN. A change of insulator within one group's values was 0.63 eV off, against 1.03 eV for predicting no change, but among the metal oxides alone it was hardly better than predicting no change. Barriers for electrons failed the same check (1.6 eV off, no better than no change), and oxynitrides, the interface's own dipole and the other properties are unchecked.", "properties": {"barrier for holes": {"bar": "missed, with an error in a change of 0.63 eV, where 0.5 was allowed and predicting no change gives 1.03", "least_change_taken_as_resolved": "0.65 eV"}}, "failed": {"barrier for electrons": "an error in a change of 1.63 eV, against a bar of 0.50 and 1.60 for predicting no change"}}, "known_limit": "Against 12 measured cases on GaN and SiC, ten of this method's conduction edges were within about 0.8 eV, as often high as low. MgO's was about 3 eV too low, and that of an oxide of Al and Ti 1.5 eV too high. So a change in the barrier for electrons between insulators was no better than predicting none.", "caveats": ["By our own rule, a cell is partly crystallised if its cations' strongest Bragg peak is over half a perfect crystal's. Glassy ones have 0.15 to 0.4 of it, and some lie between.", "The hybrid's gaps of these glasses can miss those of real films by about 2 eV either way. Silica's is 9.9 eV against a measured 8.9 (Afanas'ev and Stesmans, 2000), and MgO's barriers on GaN are 2.3 eV for holes and 0.1 for electrons, against a measured 1.2 and 2.8 (Supardan and colleagues, 2019)."], "quench_ps": 14.1, "partly_crystallised": false, "density_g_cm3": 3.012, "optical_permittivity_zz": 2.725, "gap_ev": {"r2scan": 4.481, "hse06": 5.557, "dielectric_dependent_pbe0": 7.487, "dielectric_dependent_pbe0_with_vibrations": 7.363}, "cations": {"Al": {"anions_around": 4.578, "median_bond_angstrom": 1.809}, "B": {"anions_around": 3.4, "median_bond_angstrom": 1.418}}, "largest_force_left_ev_angstrom": 0.049, "structure_from_learned_potential": {"lattice_angstrom": [[11.079, 0.0, 0.0], [0.0, 11.079, 0.0], [0.0, 0.0, 11.079]], "sites_fractional": [["B", 0.3131, 0.4044, 0.7557], ["O", 0.5378, 0.251, 0.4524], ["O", 0.3758, 0.7629, 0.0001], ["O", 0.8531, 0.2694, 0.9399], ["O", 0.6849, 0.6665, 0.6958], ["O", 0.4659, 0.4372, 0.0488], ["O", 0.5685, 0.9359, 0.0477], ["Al", 0.9142, 0.7988, 0.3462], ["O", 0.1588, 0.0225, 0.6748], ["O", 0.7341, 0.4518, 0.065], ["O", 0.5714, 0.6575, 0.9679], ["O", 0.0389, 0.7501, 0.4169], ["O", 0.9516, 0.1159, 0.7844], ["O", 0.3064, 0.2653, 0.0432], ["Al", 0.4819, 0.2017, 0.8117], ["O", 0.953, 0.897, 0.8358], ["Al", 0.9203, 0.0645, 0.3269], ["Al", 0.8275, 0.9879, 0.7931], ["B", 0.9921, 0.2456, 0.148], ["Al", 0.7265, 0.972, 0.5098], ["O", 0.922, 0.3491, 0.1837], ["Al", 0.1076, 0.5098, 0.9296], ["Al", 0.5072, 0.3527, 0.3389], ["Al", 0.7127, 0.3471, 0.6999], ["Al", 0.3285, 0.412, 0.9717], ["B", 0.4741, 0.7357, 0.9365], ["Al", 0.2897, 0.7993, 0.2469], ["O", 0.6326, 0.0928, 0.5602], ["O", 0.4889, 0.4972, 0.4038], ["Al", 0.9511, 0.7421, 0.8783], ["Al", 0.8521, 0.4358, 0.9455], ["Al", 0.4464, 0.0071, 0.1079], ["O", 0.78, 0.4516, 0.8013], ["O", 0.62, 0.2458, 0.7587], ["Al", 0.6351, 0.7166, 0.5568], ["B", 0.2564, 0.3016, 0.3237], ["Al", 0.7459, 0.3349, 0.1874], ["O", 0.3698, 0.9317, 0.2293], ["O", 0.0566, 0.2398, 0.6115], ["O", 0.0135, 0.398, 0.8524], ["Al", 0.1024, 0.2182, 0.4467], ["O", 0.8382, 0.6956, 0.2423], ["Al", 0.4878, 0.5204, 0.5653], ["O", 0.9382, 0.6901, 0.7054], ["Al", 0.9439, 0.64, 0.1316], ["O", 0.4519, 0.1344, 0.2033], ["Al", 0.2138, 0.5276, 0.212], ["O", 0.7424, 0.3574, 0.3704], ["O", 0.5031, 0.7789, 0.8229], ["O", 0.6052, 0.8721, 0.5739], ["Al", 0.471, 0.6271, 0.3111], ["Al", 0.6073, 0.0375, 0.9377], ["O", 0.4818, 0.6775, 0.5553], ["Al", 0.7387, 0.4765, 0.4789], ["Al", 0.4643, 0.2679, 0.1058], ["O", 0.5325, 0.7723, 0.3561], ["O", 0.7062, 0.6264, 0.4427], ["O", 0.1804, 0.8285, 0.133], ["O", 0.2532, 0.4826, 0.844], ["Al", 0.9338, 0.1284, 0.6133], ["O", 0.2252, 0.1655, 0.3239], ["O", 0.5984, 0.6121, 0.2126], ["Al", 0.4797, 0.1315, 0.5467], ["Al", 0.6678, 0.735, 0.8456], ["O", 0.2368, 0.3161, 0.4573], ["O", 0.9994, 0.3542, 0.4272], ["O", 0.6273, 0.4412, 0.592], ["O", 0.7594, 0.1904, 0.1136], ["Al", 0.7035, 0.2136, 0.4677], ["Al", 0.2408, 0.8829, 0.6888], ["O", 0.9553, 0.9255, 0.2513], ["O", 0.5113, 0.0367, 0.8093], ["O", 0.3664, 0.3365, 0.2749], ["O", 0.807, 0.6706, 0.8871], ["O", 0.2912, 0.8044, 0.4094], ["Al", 0.3565, 0.07, 0.3128], ["O", 0.8555, 0.4924, 0.586], ["O", 0.3896, 0.8895, 0.6389], ["Al", 0.9791, 0.3895, 0.5849], ["O", 0.3641, 0.4788, 0.6479], ["Al", 0.6881, 0.7193, 0.3087], ["O", 0.9966, 0.1566, 0.2281], ["O", 0.0901, 0.6539, 0.8615], ["Al", 0.008, 0.2431, 0.8818], ["O", 0.23, 0.335, 0.6889], ["O", 0.9665, 0.7732, 0.0455], ["O", 0.331, 0.6419, 0.2334], ["Al", 0.2306, 0.4462, 0.5548], ["O", 0.5866, 0.3308, 0.2052], ["Al", 0.0355, 0.9, 0.1119], ["O", 0.0524, 0.5716, 0.2352], ["O", 0.2269, 0.5588, 0.4366], ["Al", 0.5299, 0.9062, 0.7255], ["O", 0.8165, 0.2591, 0.5943], ["O", 0.2015, 0.8828, 0.8443], ["Al", 0.2596, 0.8712, 0.9907], ["O", 0.8373, 0.9984, 0.6272], ["O", 0.0029, 0.0919, 0.4605], ["O", 0.693, 0.894, 0.8097], ["O", 0.2125, 0.5004, 0.0558], ["O", 0.7644, 0.0755, 0.9294], ["O", 0.3135, 0.0207, 0.0179], ["O", 0.7761, 0.0898, 0.3895], ["O", 0.0604, 0.241, 0.0445], ["Al", 0.2186, 0.1774, 0.6978], ["Al", 0.2039, 0.1446, 0.0132], ["O", 0.4211, 0.0187, 0.4474], ["Al", 0.4367, 0.847, 0.4846], ["Al", 0.0801, 0.0012, 0.8341], ["O", 0.3815, 0.1605, 0.6679], ["Al", 0.8205, 0.5886, 0.7244], ["O", 0.5256, 0.178, 0.9793], ["O", 0.0907, 0.503, 0.6204], ["O", 0.3971, 0.3395, 0.8311], ["Al", 0.0187, 0.4243, 0.2891], ["O", 0.7715, 0.8462, 0.4062], ["O", 0.1821, 0.7445, 0.6276], ["B", 0.7894, 0.179, 0.9972], ["Al", 0.1778, 0.7059, 0.4693], ["Al", 0.5923, 0.5311, 0.0721], ["O", 0.0831, 0.0111, 0.0081], ["O", 0.1661, 0.3752, 0.2586], ["Al", 0.086, 0.6406, 0.7016], ["O", 0.9595, 0.5313, 0.0187], ["O", 0.1599, 0.1639, 0.8547]]}, "structure_after_r2scan": {"lattice_angstrom": [[11.259, 0.205, 0.144], [0.205, 11.014, -0.12], [0.144, -0.12, 10.98]], "sites_fractional": [["B", 0.3094, 0.3958, 0.7531], ["O", 0.5317, 0.2523, 0.4521], ["O", 0.3741, 0.7669, 0.9975], ["O", 0.8593, 0.2723, 0.9436], ["O", 0.6907, 0.6696, 0.7025], ["O", 0.4671, 0.4367, 0.0424], ["O", 0.5721, 0.9272, 0.043], ["Al", 0.9094, 0.7979, 0.3503], ["O", 0.1633, 0.0253, 0.6689], ["O", 0.7328, 0.452, 0.0661], ["O", 0.5713, 0.6583, 0.9683], ["O", 0.0331, 0.7522, 0.4221], ["O", 0.958, 0.1164, 0.7842], ["O", 0.3079, 0.2693, 0.0433], ["Al", 0.4883, 0.195, 0.8179], ["O", 0.9632, 0.8964, 0.8347], ["Al", 0.9191, 0.0661, 0.3282], ["Al", 0.838, 0.9883, 0.7959], ["B", 0.9891, 0.2446, 0.1472], ["Al", 0.7257, 0.97, 0.5181], ["O", 0.919, 0.3501, 0.1853], ["Al", 0.1074, 0.51, 0.933], ["Al", 0.4986, 0.3521, 0.3386], ["Al", 0.7089, 0.347, 0.7069], ["Al", 0.3286, 0.415, 0.9718], ["B", 0.4763, 0.7401, 0.9379], ["Al", 0.2969, 0.8003, 0.235], ["O", 0.6266, 0.0929, 0.5581], ["O", 0.4843, 0.4984, 0.4058], ["Al", 0.9499, 0.7433, 0.8819], ["Al", 0.8536, 0.4397, 0.9478], ["Al", 0.4531, 0.0184, 0.092], ["O", 0.783, 0.4509, 0.8026], ["O", 0.6216, 0.2524, 0.7776], ["Al", 0.6338, 0.7141, 0.5653], ["B", 0.2509, 0.2982, 0.3171], ["Al", 0.741, 0.3376, 0.1909], ["O", 0.3757, 0.9304, 0.2166], ["O", 0.0406, 0.2522, 0.6112], ["O", 0.0159, 0.4005, 0.8511], ["Al", 0.0957, 0.2218, 0.4479], ["O", 0.8367, 0.6939, 0.2453], ["Al", 0.4877, 0.5189, 0.569], ["O", 0.9393, 0.6877, 0.7093], ["Al", 0.9471, 0.6432, 0.1346], ["O", 0.4524, 0.1367, 0.2046], ["Al", 0.2175, 0.5267, 0.2236], ["O", 0.7379, 0.3531, 0.3696], ["O", 0.5111, 0.7862, 0.8259], ["O", 0.6077, 0.8718, 0.5861], ["Al", 0.4718, 0.6263, 0.311], ["Al", 0.6248, 0.0157, 0.9279], ["O", 0.4845, 0.6761, 0.5674], ["Al", 0.7403, 0.4709, 0.4831], ["Al", 0.4628, 0.2696, 0.1066], ["O", 0.5295, 0.7709, 0.3613], ["O", 0.7021, 0.6206, 0.4447], ["O", 0.1811, 0.8319, 0.1335], ["O", 0.2498, 0.4778, 0.8426], ["Al", 0.9262, 0.1375, 0.6135], ["O", 0.2242, 0.1633, 0.3128], ["O", 0.5997, 0.611, 0.2132], ["Al", 0.4778, 0.1299, 0.5401], ["Al", 0.6737, 0.7404, 0.8542], ["O", 0.2297, 0.312, 0.4531], ["O", 0.9977, 0.3616, 0.4232], ["O", 0.6273, 0.4409, 0.5969], ["O", 0.7583, 0.1939, 0.1146], ["Al", 0.6974, 0.2119, 0.4683], ["Al", 0.2354, 0.8802, 0.6818], ["O", 0.953, 0.9222, 0.256], ["O", 0.5248, 0.0317, 0.8043], ["O", 0.3606, 0.3416, 0.2741], ["O", 0.8106, 0.6682, 0.8939], ["O", 0.2872, 0.8051, 0.4023], ["Al", 0.3562, 0.0661, 0.3053], ["O", 0.8562, 0.4948, 0.5858], ["O", 0.3818, 0.8858, 0.632], ["Al", 0.9863, 0.4033, 0.5819], ["O", 0.3607, 0.472, 0.6416], ["Al", 0.6872, 0.7151, 0.3127], ["O", 0.9904, 0.151, 0.2214], ["O", 0.0903, 0.6547, 0.8635], ["Al", 0.0112, 0.2457, 0.88], ["O", 0.2306, 0.3269, 0.6833], ["O", 0.9672, 0.776, 0.049], ["O", 0.3376, 0.6404, 0.2289], ["Al", 0.2341, 0.4454, 0.5469], ["O", 0.5815, 0.3344, 0.2042], ["Al", 0.0364, 0.9016, 0.1147], ["O", 0.0526, 0.5752, 0.2376], ["O", 0.2251, 0.5562, 0.4208], ["Al", 0.5107, 0.9025, 0.7183], ["O", 0.8002, 0.2558, 0.5933], ["O", 0.2068, 0.8839, 0.8394], ["Al", 0.2563, 0.8785, 0.9897], ["O", 0.8365, 0.0032, 0.631], ["O", 0.0006, 0.0968, 0.4598], ["O", 0.7141, 0.894, 0.8334], ["O", 0.2128, 0.5053, 0.0599], ["O", 0.7685, 0.0829, 0.9264], ["O", 0.3144, 0.0253, 0.0138], ["O", 0.7764, 0.086, 0.3925], ["O", 0.0627, 0.2427, 0.0447], ["Al", 0.2317, 0.1696, 0.7028], ["Al", 0.207, 0.1516, 0.0144], ["O", 0.4177, 0.0172, 0.4425], ["Al", 0.4282, 0.8483, 0.4754], ["Al", 0.083, 0.0025, 0.8353], ["O", 0.3883, 0.1502, 0.6714], ["Al", 0.8236, 0.5888, 0.729], ["O", 0.5201, 0.1613, 0.9851], ["O", 0.0974, 0.5079, 0.6152], ["O", 0.3936, 0.3318, 0.8276], ["Al", 0.017, 0.4274, 0.283], ["O", 0.7664, 0.8416, 0.4132], ["O", 0.1801, 0.7428, 0.6223], ["B", 0.7912, 0.1844, 0.9972], ["Al", 0.1736, 0.7074, 0.4609], ["Al", 0.59, 0.5297, 0.07], ["O", 0.0883, 0.0074, 0.0082], ["O", 0.1624, 0.3718, 0.2536], ["Al", 0.0876, 0.6438, 0.7027], ["O", 0.9599, 0.5307, 0.0229], ["O", 0.1632, 0.1624, 0.8553]]}, "run_times": ["r²SCAN and HSE06 on the channel's crystal in our DFT code (8 atoms): 8 s on 16 vCPUs (Intel Xeon).", "melt and quench of the insulator on the channel with PET-MAD, 10 runs (300 atoms): 664 to 3,143 s each on 16 vCPUs (AMD EPYC, Intel Xeon).", "r²SCAN relaxation of the stack in our DFT code, 10 runs (396 atoms): 184 to 612 s each on 16 vCPUs (Intel Xeon).", "melt, quench and vibrations of the glass with PET-MAD, on its energy's gradient, 6 runs (125 atoms): 2,302 to 2,763 s each on 4 vCPUs (Intel Xeon).", "r²SCAN relaxation of the glass in our DFT code, 6 runs (125 atoms): 139 to 656 s each on 16 vCPUs (AMD EPYC).", "levels of the glass in our DFT code, once with HSE06 and twice with dielectric-dependent PBE0, 6 runs (125 atoms): 129 to 188 s each on 16 vCPUs (AMD EPYC)."]}